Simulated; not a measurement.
{"formula": "Pb4Zr3TiO12", "space_group": "Pm", "property": "point defect", "of": {"defect": "O vacancy", "site": ["O", "1b", 0.1089, 0.5, 0.4264]}, "method": {"name": "HSE06 supercell at one k-point, with the atoms held where r²SCAN left them after a search in PBEsol, and corrected for its size", "program": "VASP 6.6.1, with our DFT code for the band gap and the permittivities, and pydefect 0.10.1 for the correction", "known_error": "Seven anion vacancies' levels were 0.5 eV from measured ones on average."}, "notes": ["In such a compound of Pb and Ti, HSE06's gap may be too wide as well as too narrow, and the levels' depths err with it.", "The remaining notes are on the crystal's structure and ground state.", "In a wide-gap oxide of Ti, V, Nb, Ta, Mo or W, the gap in r²SCAN is typically 0 to 15% below the measured edge of absorption, by our tests.", "With spin–orbit coupling a gap in r²SCAN is usually too narrow, so it needn't be nearer the real one than the gap without."], "caution": "Some of these results are doubtful; see the notes after them.", "values": {"host_band_gap_eV": 3.93, "stable_charges": [2, 0], "further_charges_may_be_stable": true, "transition_levels": [{"charges": "+2/0", "above_valence_band_eV": 3.07, "below_conduction_band_eV": 0.87}]}, "structure": {"cell": {"a": 4.212, "b": 11.591, "c": 5.823, "beta": 91.01}, "sites": [["Pb", "1a", 0, 0, 0], ["Pb", "1b", -0.0028, 0.5, -0.0048], ["Pb", "2c", 0.9923, 0.2619, 0.4875], ["Zr", "1a", 0.5539, 0, 0.4537], ["Zr", "2c", 0.552, 0.2543, 0.9497], ["Ti", "1b", 0.532, 0.5, 0.451], ["O", "1a", 0.0767, 0, 0.4091], ["O", "1b", 0.1089, 0.5, 0.4264], ["O", "2c", 0.0753, 0.2604, 0.916], ["O", "2c", 0.6038, 0.1205, 0.1707], ["O", "2c", 0.6057, 0.3793, 0.6688], ["O", "2c", 0.6053, 0.1352, 0.6739], ["O", "2c", 0.6121, 0.3836, 0.1927]], "relaxed_in": "r²SCAN", "starting_structure": "a calculated one from the Materials Project"}, "ground_state": {"method": "r²SCAN", "program": "our DFT code", "energy_above_hull_meV_per_atom": 31, "magnetic_order": "none"}, "notes_on_the_results": {"notes": ["The perfect crystal gains by a distortion that a defect or a carrier set off in another calculation, so it is probably unstable at 0 K, and these numbers are for the undistorted form.", "Charges from +2 to 0 were calculated, in a supercell of 80 atoms whose images lie 10.2 Å apart. There, at one mean-value k-point, away from Γ, VASP relaxed seven defect structures with PBEsol, and then, with r²SCAN, the best at each charge that the defect held. A relaxation stops, often at its first step in the second functional, once it is predicted to gain under 4 meV more in the first or 8 meV in the second, and that gain is counted. One that runs out of steps may have up to 50 meV left. The size correction (after Kumagai and Oba) uses a static permittivity of 24 to 93 by axis. Of three sites it is on the one that is lowest at a charge of +2, by 0.56 and 0.69 eV in PBEsol. Its other charges were started only there, and on another site its levels may differ. Of the seven sites that O has, only three were calculated.", "VASP then ran HSE06 on four of the defect's structures and on the perfect cell, with the atoms held. Those are the states that were stable in r²SCAN or might become so, and the hybrid hasn't tested any other charge. The valence-band top is the perfect cell's highest level, moved by r²SCAN's step from its k-point to the true top, and the gap of 3.9 eV is HSE06's by our DFT code. These values leave out spin–orbit coupling, which narrows the ground state's gap by 0.21 eV.", "As the Fermi level rises through the gap, the defect's charge goes from +2 to 0. (+2/0) lies 3.07 eV above the valence-band top and 0.87 eV below the conduction-band bottom. It takes more than one electron at once (negative U), and there the charge +1 lies 0.12 eV higher. No negative state was found to be stable in the gap.", "Counting from the valence-band top, the study from r²SCAN's energies, in the same gap, has (+2/0) at 3.02 eV.", "At a charge of +2, its nearest Ti (at first 1.79 Å away) moves about 0.6 Å outwards. At a charge of 0, its nearest Ti (at first 1.79 Å away) moves about 0.4 Å outwards.", "No run was made at a negative charge, since the search stops where PBEsol shows no level of the defect's own for more electrons, so such a state isn't ruled out."]}, "run_times": {"this_property": ["Our DFT code, r²SCAN single point (20 atoms, 40 k-points): 25 s on 4 vCPUs (Intel Xeon Platinum 8488C).", "Our DFT code, HSE06 single point with band energies (20 atoms, 20 k-points, bands at 5 k-points): 2.1 min on 16 vCPUs (AMD EPYC).", "Our DFT code, r²SCAN single point with band energies (20 atoms, 64 k-points, bands at 4 k-points): 33 s on 4 vCPUs (Intel Xeon Platinum 8488C).", "Our DFT code, r²SCAN DFPT Γ-point phonons, permittivity and Born charges with their ground state (20 atoms, 40 k-points, further k-points of its own for the field's response): 7 s on one H100 GPU.", "Our DFT code, r²SCAN DFPT Γ-point phonons with their ground state (20 atoms, 150 k-points): 8 s on one H100 GPU.", "pydefect, finite-size charge corrections, 17 runs: 2 to 4 s each on 4 vCPUs (AMD EPYC), summing to 52 s.", "Its runs, timed or not, include those on the perfect crystal, and the semilocal search for the defect's structures."]}}